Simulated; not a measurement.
{"formula": "NaGaPaCl6", "space_group": "P-31c", "property": "effective masses", "method": {"name": "r²SCAN+rVV10 without spin–orbit coupling or phonons, as the bare bands' conductivity masses, averaged over each edge's carriers at 300 K", "program": "The DFT code and BoltzTraP2 26.3.1"}, "notes": ["A carrier's mass is the harmonic mean over directions.", "The distance to the next band is the least at one k-point, among the states within 0.1 eV of the edge.", "A density-of-states mass is that of one band with both spins which would hold as many carriers.", "The moments are held in their order, which a real crystal may have lost at 300 K. Another order, even of nearly the same energy, can halve or double a heavy mass.", "Values are capped at 50 mₑ. A heavier mass is only rough, and the interpolation's noise can make it far too light.", "In reality an actinide's 5f bands are much changed by spin–orbit coupling and by correlation, which are left out, so the figures for any edge that is made of them are only a rough guide.", "The remaining notes are on the crystal's structure and ground state.", "Few compounds of Pa have been made, so a missing competing phase is likelier than usual.", "A partly filled 5f shell has several states in r²SCAN, and a calculation can end in one that is up to 0.1 eV per atom above the lowest, with another gap and another ranking of the magnetic orders.", "r²SCAN puts the filled 5f levels of protactinium too high and the empty ones too low, so the real gap may be much wider than r²SCAN's, as it was by 1.5 to 2 eV in our tests of three dioxides.", "With spin–orbit coupling a gap in r²SCAN+rVV10 is usually too narrow, so it needn't be nearer the real one than the gap without.", "r²SCAN+rVV10 can choose the wrong magnetic order, or give one to a crystal that really has none."], "caution": "Some of these results are doubtful; see the notes after them.", "values": {"electron_mass_mₑ": 32, "electron_masses_by_direction_mₑ": {"in the ab plane": 31, "along c": 34}, "electron_density_of_states_mass_mₑ": 15, "effective_density_of_conduction_states_at_300_K_per_cm3": 1.5e+21, "conduction_bottom_at": "M", "distance_to_the_next_conduction_band_of_its_spin_eV": 0.0, "distance_to_the_conduction_bottom_of_the_other_spin_eV": 0.34, "hole_mass_mₑ": "over 50", "hole_masses_by_direction_mₑ": {"in the ab plane": "over 50", "along c": "over 50"}, "hole_density_of_states_mass_mₑ": 23, "effective_density_of_valence_states_at_300_K_per_cm3": 2.8e+21, "valence_top_at": "Γ", "distance_to_the_next_valence_band_of_its_spin_eV": 0.0, "distance_to_the_valence_top_of_the_other_spin_eV": 1.59}, "structure": {"cell": {"a": 7.014, "c": 12.384}, "sites": [["Na", "2c", "1/3", "2/3", 0.25], ["Ga", "2b", 0, 0, 0], ["Pa", "2d", "2/3", "1/3", 0.25], ["Cl", "12i", 0.0129, 0.3638, 0.6286]], "relaxed_in": "r²SCAN+rVV10", "starting_structure": "a calculated one from the Alexandria database"}, "ground_state": {"method": "r²SCAN+rVV10", "program": "dft", "energy_above_hull_meV_per_atom": 63, "magnetic_order": "ferromagnetic", "kind_of_order_is_decided_in_this_method": false}, "notes_on_the_results": {"notes": ["The valence band comes within 0.02 eV of its top at M too.", "Holes, whose edge lies at Γ: 3600 mₑ in the ab plane and 2000 along c, with a harmonic mean of 2900. Their band comes within 0.02 eV of that edge at M, where the gap counts as direct. Their density-of-states mass, that of one band with both spins which would hold as many carriers as all their valleys do, is 23.0 mₑ. At the edge's own wavevector, the next band of its spin lies 0.01 eV lower. Among the states within 0.1 eV of the edge, that vertical distance falls to zero. The other spin's edge lies about 1.59 eV lower.", "The gap of these bands, 1.29 eV, is well under HSE06's, 3.37, so their edges may be other states than the real ones, or have other shapes.", "The remaining notes are on the crystal's structure and ground state.", "The ground state's moments on protactinium are the spins alone, without the orbital moments that spin–orbit coupling brings. The real moments on protactinium, and their order, may be quite different, or they may vanish.", "The magnetic order is undecided, since the lowest states are too close to rank with confidence. The spins lie 7.0 Å or more apart and hardly couple, so they would be paramagnetic at all but the lowest temperatures."], "on_the_method": {"known_error": "We have no test on magnets or on bands as narrow as its electrons' and holes', whose masses depend strongly on the functional, and whose real carriers often hop as small polarons."}}, "run_times": {"this_property": ["r²SCAN+rVV10 single point with band energies, 4 runs (18 atoms, 75 k-points, spin-polarised): from 24 s (bands at 24 k-points) to 2.0 min (bands at 320 k-points) on 16 vCPUs (Intel Xeon), summing to 4.6 min.", "BoltzTraP2, band interpolation and Boltzmann transport (18 atoms, 20 bands, 30 irreducible k-points): 5 s on 4 vCPUs (Intel Xeon).", "Together these used 74 vCPU-minutes."]}}